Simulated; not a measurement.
{"property": "capture of carriers at a defect's level", "host": "hafnon, HfSiO₄", "formula": "HfSiO4", "space_group": "I4_1/amd", "defect": "Cu on a site of Hf", "symbol": "Cu_Hf", "level": "(0/-1)", "series": ["Capture at the levels of Cu_Hf in hafnon, HfSiO₄", "Capture at the (0/-1) level of Cu_Hf in hafnon, HfSiO₄, alone and with a neighbouring defect", "Capture at the (0/-1) level of defects on a site of Hf in hafnon, HfSiO₄", "Capture at the (0/-1) level of Cu on a cation's site, in several hosts"], "method": "Every value is calculated by DFT, and not measured, in our plane-wave PAW DFT code. Each is under its method's name: the screened hybrid HSE06; DD-r²SCAN, which is r²SCAN with a share of 1/ε∞ = 0.269 of unscreened exact exchange; the middle-range hybrid HISS; or plain r²SCAN, whose gap is too narrow. The cell has 180 sites, on r²SCAN's lattice, with one mean-value k-point and smooth cutoffs centred on 510 eV (HSE06 and HISS) and 540 eV (DD-r²SCAN and r²SCAN). Each charge's start came from a search of many sites, shapes and spins in r²SCAN and HSE06. HSE06 relaxed those starts. To find two states that a downhill path joins, one charge's structure is then given the other charge and relaxed. Each method relaxed both states at those spins, and followed each along the line through the minima, with closed shells kept unpolarised. Lower electronic states were searched for at both minima's structures, and not at the other points. The points take a looser SCF tolerance than the default, which moved a test's energy by under 0.2 meV. Where the carrier leaves its orbital on the defect, the difference of the two curves is extended as a straight line. Levels have Kumagai and Oba's correction (Phys. Rev. B 89, 195205), and count from that method's own band edges. The ions beyond the cell are added, as a second vibration that a point charge displaces, to the relaxation energies, Huang–Rhys factors, light, barriers and cross-sections. Cross-sections follow Alkauskas, Yan and Van de Walle (Phys. Rev. B 90, 075202), on each method's anharmonic curves. All take HSE06's electron–phonon coupling with the bands within 26 meV of the edge, uncorrected for the cell's charge, and a point charge's Sommerfeld factor at HSE06's harmonic mean mass. That analysis is by our own code. There is no spin–orbit coupling, dispersion term, vibrational entropy or narrowing of the gap by vibrations.", "lab_check": {"result": "This kind missed most of the marks that were set before it was compared with measurements. Only its levels passed. The figures are HSE06's, mostly for Si, Ge and GaN, and no gate oxide or silicon nitride was checked.", "levels": "Passed in HSE06 and DD-r²SCAN, and missed in the other two. 55 of 57 were found, and missed by 0.13 eV on average (10% of the gap), and by up to 0.67. DD-r²SCAN's missed by 0.13, HISS's by 0.18 and r²SCAN's by 0.28. Differences within a host missed by 0.14 eV, which is 90% of their mean size, though those over 0.2 eV had the right sign in 93% of pairs. The only three in oxides (Ga₂O₃ and ZnO) were all about 0.4 eV too shallow (34 to 71% of their depth). HSE06's gaps of GaN and AlN are 8% too narrow, and the other hybrids' 5 to 16% too wide. Oxides' gaps may be further off.", "relaxation_energies": "Missed. 20 were too large by 0.17 eV on average (53% of the measured mean), as an offset and not a factor, and the other hybrids' were larger still. In GaN about 0.07 eV of that comes from how the measured ones are defined. Changes within a host were good to 28%, and those over 0.1 eV had the right sign in 96% of pairs. Ten phonon energies were 37% too low, largely as they leave out the ions beyond the cell.", "light": "Missed. All 16 energies were too low, by 0.45 eV on average (17%; DD-r²SCAN's missed by 12% and HISS's by 11%) and by up to 1.3 in ZnO, though changes over 0.2 eV within a host all had the right sign. Ten widths in GaN were within 11% on average, but their order was unreliable.", "cross_sections": "Missed badly. 30 of 44 got a value. The 16 that release under three times their relaxation energy were off by a median factor of 10, and by up to 10⁵. The other 14 were off by a median factor of about 6,000, and by up to 10¹⁰ or more, nearly all too low, as were all 7 at attractive centres.", "barriers": "Missed. The cross-sections' own had a value for only 11, which missed by 0.02 eV on average, or as much as their size. Of the 16 classical barriers on the curves, 8 were under 0.1 eV, and the rest were 0.12 to 2.3 eV. So a high barrier or a small cross-section here doesn't show that the real capture is slow."}, "known_error": "A random sample, of 69 levels of 25 defects, was repeated in HSE06 in a cell about twice as large, at one k-point. In gaps over 2 eV the levels moved by 0.3% of the gap on average, the relaxation energies by 1.5% of their mean and the barriers by 5% of theirs. In narrower gaps those were 1.3%, 7% and 27%, the last mostly in a few cases. Cross-sections typically moved under twofold, but at worst by over 10⁵ (in Ge). By the later, fuller set of those repeats, about one in nine distances between the minima, and one in seven Huang–Rhys factors, moved by 10% or more. Searching 26 crossings in all coordinates changed their barriers by about 20% of their mean, and lowered 5 by over 0.1 eV. In a small cell, VASP's HSE06 repeated 172 sums of the two relaxation energies to 0.3% of their mean in the wider gaps, and to 0.5% in the narrower. In one more it ended in another electronic state, and was 55% higher. A barrier that rests on an extended curve is rough. Searching 47 defects again, with three times the random moves, found a state that was over 0.1 eV lower at 5 of their 154 stable charges (3%), all in oxides.", "definitions": "Q is the mass-weighted distance along the straight line from the higher charge's minimum (x = 0) to the lower's (x = 1). A charge's relaxation energy is its energy at the other's structure above its own minimum. Its phonon energy is from the cell's curvature along Q about that minimum, and its Huang–Rhys factor counts the phonons in its relaxation. A barrier on the curves is the least classical energy at which the two states meet, with the carrier at its band's edge. Tunnelling or a crossing off the line can make a real activation energy far lower, and a repulsive centre's field adds to it. Marcus's is (released − λ)²/4λ, for the mean relaxation energy λ, where the two are within twofold. A capture is inverted if it releases more than the final charge's relaxation energy. Light's energies are vertical ones, between the level and that band's edge. They're given where they lie in the gap and both charges keep the carrier on the defect, and don't show that it glows. A width is at half height, for a Gaussian. It takes one vibration along the line for all those in the cell, and so is narrower than they would give wherever soft and stiff ones both take part. A cross-section is for direct capture by many phonons alone, into one final structure, and is the coefficient over √(3kT/m), with the density-of-states mass. It leaves out capture through excited or hydrogen-like states, other vibrations, Auger capture and light, so a real one can be far larger. The carrier is taken to be in its band, though many oxides trap holes by themselves. A host's atom between the sites, with an empty site beside it, has sometimes just swung aside by about 1 Å, with its bonds whole. A small v is a vacancy.", "notes_with_values_in_HSE06_unless_they_name_another_method": ["Some of these results are doubtful; see the notes after them."], "band_gap_eV": {"HSE06": 7.24, "DD-r²SCAN": 8.59, "HISS": 8.21, "r²SCAN": 5.99}, "level_above_valence_band_eV": {"HSE06": 0.92, "DD-r²SCAN": 1.67, "HISS": 1.46, "r²SCAN": 0.36}, "distance_between_the_minima_u½Å": {"HSE06": 2.5, "DD-r²SCAN": 2.71, "HISS": 2.74, "r²SCAN": 1.67}, "longest_move_of_an_atom_Å": {"HSE06": 0.13, "DD-r²SCAN": 0.15, "HISS": 0.15, "r²SCAN": 0.07}, "part_of_each_relaxation_energy_from_ions_beyond_the_cell_eV": 0.31, "states": [{"charge": 0, "net_spin_μB": 3, "structure_in_HSE06": "One Cu lies 0.42 Å from an 8-fold site of Hf, with 6 O at 1.97 to 2.18 Å.", "relaxation_is_a_rough_one_from_an_extended_curve_in": "r²SCAN", "relaxation_energy_eV": {"HSE06": 0.83, "DD-r²SCAN": 1.1, "HISS": 1.2, "r²SCAN": 0.56}, "phonon_energy_meV": {"HSE06": 30, "DD-r²SCAN": 32, "HISS": 33, "r²SCAN": 27}, "Huang_Rhys_factor": {"HSE06": 21.0, "DD-r²SCAN": 28.0, "HISS": 30.0, "r²SCAN": 13.0}}, {"charge": -1, "net_spin_μB": 2, "structure_in_HSE06": "One Cu lies 0.40 Å from an 8-fold site of Hf, with 6 O at 1.99 to 2.18 Å.", "relaxation_energy_eV": {"HSE06": 1.26, "DD-r²SCAN": 1.45, "HISS": 1.51, "r²SCAN": 0.67}, "phonon_energy_meV": {"HSE06": 37, "DD-r²SCAN": 38, "HISS": 39, "r²SCAN": 34}, "Huang_Rhys_factor": {"HSE06": 29.0, "DD-r²SCAN": 33.0, "HISS": 34.0, "r²SCAN": 14.0}}], "electron_capture": {"reaction": "Cu_Hf(0) + e⁻ → Cu_Hf(-1)", "centre": "neutral", "energy_released_eV": {"HSE06": 6.32, "DD-r²SCAN": 6.91, "HISS": 6.74, "r²SCAN": 5.63}, "barrier_rests_on_an_extended_curve_in": "HSE06, DD-r²SCAN, HISS and r²SCAN", "barrier_on_the_curves_eV": {"HSE06": "over 2.5", "DD-r²SCAN": "over 2.5", "HISS": "over 2.5", "r²SCAN": "over 2.5"}, "Marcus's_barrier_eV": {"HSE06": "over 2.5", "DD-r²SCAN": "over 2.5", "HISS": "over 2.5", "r²SCAN": "over 2.5"}, "emitted_light_eV": {"HSE06": 5.07, "DD-r²SCAN": 5.46, "HISS": 5.24, "r²SCAN": 4.96}, "its_width_at_0_K_eV": {"HSE06": 0.61, "DD-r²SCAN": 0.63, "HISS": 0.63, "r²SCAN": 0.49}, "absorbed_light_that_frees_the_carrier_eV": {"HSE06": 7.15, "DD-r²SCAN": 8.01, "HISS": 7.94}, "doubts_on_the_cross_section": "In HSE06 the capture releases over three times its relaxation energy, where one vibration gives far too little, and other routes usually take over.", "direct_multiphonon_cross_section_at_300_K_cm²": {"HSE06": "under 1e-24", "DD-r²SCAN": "under 1e-24", "HISS": "under 1e-24", "r²SCAN": "under 1e-24"}, "in_HSE06": {"coupling_eV_per_u½Å": 0.0083, "coupling_taken_at": "Cu_Hf(-1)", "Sommerfeld_factor_at_300_K": 1.0}}, "hole_capture": {"reaction": "Cu_Hf(-1) + h⁺ → Cu_Hf(0)", "centre": "attractive", "energy_released_eV": {"HSE06": 0.92, "DD-r²SCAN": 1.67, "HISS": 1.46, "r²SCAN": 0.36}, "barrier_rests_on_an_extended_curve_in": "HSE06 and r²SCAN", "barrier_on_the_curves_eV": {"HSE06": 0.0, "HISS": 0.04, "r²SCAN": 0.02}, "Marcus's_barrier_eV": {"HSE06": 0.0, "DD-r²SCAN": 0.03, "HISS": 0.0, "r²SCAN": 0.03}, "emitted_light_eV": {"HSE06": 0.09, "DD-r²SCAN": 0.58, "HISS": 0.27}, "its_width_at_0_K_eV": {"DD-r²SCAN": 0.46}, "absorbed_light_that_frees_the_carrier_eV": {"HSE06": 2.18, "DD-r²SCAN": 3.12, "HISS": 2.97, "r²SCAN": 1.03}, "doubts_on_the_cross_section": "A value over 1.2e-14 cm² passes what s-wave scattering allows at 300 K, so it only shows that the capture is very fast.", "direct_multiphonon_cross_section_at_300_K_cm²": {"HSE06": 1.1e-13, "DD-r²SCAN": 5.2e-15, "HISS": 6.2e-14, "r²SCAN": 3e-14}, "its_range_among_the_hybrids_in_decades": 1.3, "in_HSE06": {"coupling_eV_per_u½Å": 0.013, "coupling_taken_at": "Cu_Hf(0)", "Sommerfeld_factor_at_300_K": 21.0, "coefficient_at_300_K_cm³_per_s": 6.7e-07, "cross_section_cm²": {"150 K": 2.2e-13, "450 K": 7e-14}, "its_activation_energy_near_300_K_eV": -0.03}}, "agreement_between_methods": {"the_level_lies": {"in the gap's lower half": "HSE06, DD-r²SCAN, HISS and r²SCAN"}, "the_lower_barrier_on_the_curves_is": {"the hole's": "HSE06, DD-r²SCAN, HISS and r²SCAN"}, "the_electron's_capture_is": {"inverted": "HSE06, DD-r²SCAN, HISS and r²SCAN"}, "the_hole's_capture_is": {"inverted": "HSE06, DD-r²SCAN and HISS", "not inverted": "r²SCAN"}, "range_of_λ_among_the_hybrids_as_percent_of_its_mean": 25}, "atoms_in_HSE06": {"orbital_that_takes_the_carrier": "By Löwdin's projections at x = 0.5 and one k-point, which can make like atoms differ, it has 54% on O8 (mostly p), 15% on O7 (mostly p) and 6% on O10 (mostly p), and 3% on the half of the atoms that is furthest from the defect.", "bonds_and_near_distances_that_change_most_Å_from_0_to_-1": ["Hf2–O8 2.158 → 1.992", "Hf2–O9 2.191 → 2.292", "O11–Hf2 2.084 → 2.183", "O8–Si2 1.664 → 1.586", "O7–Hf1 2.056 → 1.992", "O10–Hf3 2.146 → 2.103"], "columns": "atom | place at x = 0, in Å from the defect's middle | move to x = 1, in Å | moments at x = 0 and 1, in μB | Bader charges likewise", "nearest_atoms": ["Cu1 | 0.00 0.00 0.00 | 0.01 0.03 0.02 | 1.10 1.11 | 1.60 1.61", "O1 | 0.01 -1.97 0.00 | 0.00 0.01 0.01 | 0.11 0.10 | -1.46 -1.47", "O2 | -1.20 0.03 -1.57 | 0.00 0.00 0.00 | 0.22 0.22 | -1.38 -1.39", "O3 | 1.22 0.03 -1.56 | 0.00 0.00 0.00 | 0.22 0.22 | -1.38 -1.39", "O4 | 0.01 2.02 0.06 | 0.00 0.00 -0.05 | 0.11 0.10 | -1.46 -1.47", "O5 | -2.03 0.03 0.78 | -0.01 0.00 -0.01 | 0.07 0.06 | -1.49 -1.50", "O6 | 2.03 0.05 0.79 | 0.02 -0.02 -0.02 | 0.07 0.06 | -1.50 -1.50", "Si1 | 0.01 0.03 -2.65 | 0.00 0.01 0.01 | 0.01 0.01 | 3.31 3.31", "O7 | 0.02 -1.23 2.45 | -0.01 -0.04 0.06 | 0.08 0.00 | -1.50 -1.53", "O8 | -0.11 1.32 2.58 | 0.12 0.01 -0.06 | 0.69 0.00 | -1.00 -1.53", "Si2 | 0.00 -0.07 3.49 | 0.01 0.10 -0.07 | 0.02 0.00 | 3.31 3.31", "Hf1 | 0.01 -3.21 1.91 | 0.00 0.04 0.02 | 0.01 0.00 | 2.85 2.85", "Hf2 | 0.01 3.36 1.89 | 0.00 -0.13 0.03 | 0.00 0.00 | 2.85 2.84", "O9 | 0.01 4.47 0.00 | 0.00 0.00 -0.01 | 0.01 0.01 | -1.53 -1.54", "O10 | -1.18 3.28 3.81 | -0.03 0.10 0.04 | 0.08 0.00 | -1.49 -1.54", "Hf3 | -3.29 3.30 3.40 | 0.02 0.01 0.01 | 0.00 0.00 | 2.85 2.85", "O11 | 0.01 5.40 2.32 | 0.00 -0.02 0.00 | 0.00 0.00 | -1.53 -1.54"]}, "curves_in_HSE06": {"columns": "x | Q in u½Å | the cell's energy in eV above its own minimum, of Cu_Hf(0) | of Cu_Hf(-1). Brackets mark a point that the curve leaves out, as one charge's electrons are changing their state there or before it, and a dash one that wasn't obtained.", "points": ["-1.87 | -4.68 | 2.601 | –", "-1.38 | -3.45 | 1.401 | –", "-0.91 | -2.29 | 0.606 | –", "-0.47 | -1.17 | 0.156 | (1.488)", "0.00 | 0.00 | 0.000 | 0.953", "0.25 | 0.63 | 0.041 | 0.546", "0.50 | 1.25 | 0.154 | 0.247", "0.75 | 1.88 | 0.321 | 0.063", "1.00 | 2.50 | 0.521 | 0.000", "1.37 | 3.44 | (0.880) | 0.148", "1.75 | 4.38 | – | 0.610", "2.13 | 5.32 | – | 1.410", "2.51 | 6.29 | – | 2.610"]}, "host_crystal": {"primitive_cell_Å": ["3.2906 3.2906 2.9854", "-3.2906 -3.2906 2.9854", "3.2906 -3.2906 -2.9854"], "supercell_matrix": [[3, 1, 1], [-1, 0, 2], [-2, -3, -2]], "nearest_image_Å": 13.7, "means_over_directions_in_r²SCAN": {"optical_permittivity": 3.72, "static_permittivity": 11.6, "mean_longitudinal_optical_phonon_meV": 95}, "masses_of_one_band_and_valley_in_HSE06": {"electron": {"density_of_states": 6.1, "harmonic_mean": 2.6}, "hole": {"density_of_states": 3.6, "harmonic_mean": 2.3}}}, "notes_on_the_results": {"notes_with_values_in_HSE06_unless_they_name_another_method": ["The search for starts, in HSE06 or r²SCAN, met a state a little under its own lowest Cu_Hf(0), at this charge or another, in which the host had rearranged further or another defect had formed. That state wasn't taken as a start.", "In the search for starts Cu_Hf(0) had another spin within 0.1 eV, so its spin is undecided.", "At the other charge's structure Cu_Hf(-1) has a lower electronic state than the one whose values are given: by 0.17 eV in HISS (net spin 2 μB).", "In DD-r²SCAN and HISS the carrier moves to other atoms on the way to the valence band, and the curves follow it. Its first orbital might give a lower barrier."]}, "run_times": ["HSE06 relaxation and search for lower electronic states in our DFT code, 3 runs (180 atoms): 49 to 64 s each on one H100.", "HSE06 in our DFT code: both charges' relaxations, the points of both curves, and the searches for lower electronic states (180 atoms): 305 s on one H100.", "HSE06 relaxation of the perfect supercell, and band edges in the primitive cell, in our DFT code (180 atoms): 23 s on one H200.", "HSE06 electron–phonon couplings with the band edges in our DFT code (180 atoms): 359 s on one H100.", "DD-r²SCAN in our DFT code: both charges' relaxations, the points of both curves, and the searches for lower electronic states (180 atoms): 468 s on one H100.", "DD-r²SCAN relaxation of the perfect supercell, and band edges in the primitive cell, in our DFT code (180 atoms): 21 s on one H200.", "HISS in our DFT code: both charges' relaxations, the points of both curves, and the searches for lower electronic states (180 atoms): 420 s on one H100.", "HISS relaxation of the perfect supercell, and band edges in the primitive cell, in our DFT code (180 atoms): 57 s on one H200.", "r²SCAN in our DFT code: both charges' relaxations, the points of both curves, and the searches for lower electronic states (180 atoms): 1,677 s on 32 vCPUs (AMD EPYC 9755).", "r²SCAN relaxation of the perfect supercell, and band edges in the primitive cell, in our DFT code (180 atoms): 29 s on 32 vCPUs (AMD EPYC)."]}